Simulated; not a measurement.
{"formula": "FeSbS", "space_group": "P2_1/c", "property": "self-trapping of a carrier as a small polaron", "of": {"carrier": "electron"}, "method": {"name": "r²SCAN supercell at one k-point, searched from several distortions in PBEsol, with the carrier's self-interaction avoided by taking its energy from an orbital of the distorted, neutral cell and its forces from a run with a twentieth of it", "program": "VASP 6.6.1, with our DFT code for the permittivities", "known_error": "In 34 cases in oxides and halides, of which only three were free holes, it agreed with measurement on whether a carrier traps itself."}, "notes": ["A starting distortion around a single atom was calculated for Fe and Sb, and for no other element. The ions of Fe are kept low-spin, and the method hasn't been tested on them.", "The values leave out spin–orbit coupling."], "caution": "The crystal's structure or ground state is in some doubt; see the notes after the results.", "structure": {"cell": {"a": 6.018, "b": 5.908, "c": 5.996, "beta": 112.19}, "sites": [["Fe", "4e", 0.1986, 0.0169, 0.1972], ["Sb", "4e", 0.3527, 0.6319, 0.1305], ["S", "4e", 0.1415, 0.137, 0.8288]], "relaxed_in": "r²SCAN", "starting_structure": "a measured one from the Crystallography Open Database"}, "values": {"trapping_energy_eV": 0.0}, "ground_state": {"method": "r²SCAN", "program": "our DFT code", "energy_above_hull_meV_per_atom": 114, "magnetic_order": "none"}, "notes_on_the_results": {"notes": ["The supercell has 72 atoms, and its images lie 11.2 Å apart. In that cell, at one mean-value k-point, away from Γ, VASP relaxed five starting distortions with PBEsol, in which none bound the electron, and then the likeliest of them with r²SCAN. In r²SCAN, at that k-point, the undistorted cell's lowest empty orbital is 89% on Fe and 9% on S, counting only what lies within spheres about the atoms, which would miss much of it if it is s-like.", "No self-trapped electron was found. From the likeliest starting structure it spread too far to count as localised in both functionals, even when the forces that it exerts on the atoms were artificially increased. So the trapping energy is given as 0. A large polaron, wider than the cell, isn't ruled out.", "The remaining notes are on the crystal's structure and ground state.", "Without spin–orbit coupling, a narrow gap in r²SCAN of a compound of Sb, Te, Hg or Tl can be too wide as well as too narrow."]}, "run_times": {"this_property": ["Our DFT code, r²SCAN single point (12 atoms, 48 k-points): 9 s on 4 vCPUs (AMD EPYC).", "Our DFT code, r²SCAN DFPT Γ-point phonons, permittivity and Born charges with their ground state (12 atoms, 120 k-points, further k-points of its own for the field's response): 58 s on 16 vCPUs (AMD EPYC).", "pydefect, finite-size charge corrections: 4 s on 4 vCPUs (AMD EPYC)."]}}